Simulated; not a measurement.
{"formula": "BaCo2Ga6Al3", "space_group": "P6/mmm", "property": "optical response and colour of a metal", "method": {"name": "r²SCAN", "program": "dft", "known_error": "In our tests on 21 metals, its reflectance near 633 nm missed the measured one by 4 percentage points in the median, but by 19 to 28 in copper, TiN and AuAl₂, and in an earlier test by 38 in VN."}, "notes": ["The spectrum is that of independent particles, without local fields or spin–orbit coupling. The free electrons' damping isn't calculated, but taken as 0.1 eV. The transitions between bands are smeared by 0.1 eV, and their lifetimes, which would smooth peaks and dips, are left out.", "A reflectance is a flat surface's at normal incidence, and the colour is that of its mirror reflection in daylight. They and ε are means over polarisations. The film is free-standing and has that mean ε, and the sunlight is AM1.5G. The sphere is far smaller than the wavelength, and a value for a range is a mean over photon energy. The dip is the lowest clear local minimum from 390 to 750 nm, and its place is only rough.", "The lowest plasmon is taken as the first energy at which ε₁ rises through zero with an ε₂ under 2, or under 5 if that zero is sharp. The strongest peak of energy loss can lie far higher. Over 8 eV ε₁ often grazes zero, so the plasmon can be many eV wide, and another zero could have counted. Its energy hasn't been tested against measurement.", "The remaining notes are on the crystal's structure and ground state.", "r²SCAN puts the magnetic metals Cr, Fe and Co too low in energy beside many of their compounds, so one that has been made can seem unstable, most of all where that element is among its competing phases."], "values": {"unscreened_plasma_energy_of_free_electrons_eV": 3.22, "least_unscreened_plasma_energy_over_polarisations_eV": 2.8, "polarisation_of_plasmon_and_onset": "along c", "lowest_plasmon_eV": 13.5, "interband_onset_eV": null, "reflectance_percent": {"450 nm": 58, "550 nm": 59, "633 nm": 60, "650 nm": 60}, "permittivity_at_633_nm": {"ε1": 4.5, "ε2": 37}, "dip_in_reflectance": {"wavelength_nm": 400, "reflectance_percent": 55}, "interband_ε2": {"0.5 eV": 4.4, "0.75 eV": 5.5, "1 eV": 16, "1.25 eV": 27, "1.5 eV": 31, "2 eV": 35, "3 eV": 20, "5 eV": 8.5}, "colour_CIELAB": {"L*": 82, "a*": -1, "b*": 1, "C*": 1}, "sunlight_absorbed_by_an_opaque_piece_percent": 43, "daylight_through_a_10_nm_film_percent": 14, "width_of_hyperbolic_range_eV": 0.16, "absorption_of_a_small_sphere_in_water_um2_per_um3": {"400 to 700 nm": 9.5, "700 to 1350 nm": 2.2}, "mean_interband_ε2_from_800_to_2500_nm": 17}, "structure": {"cell": {"a": 7.816, "c": 3.923}, "sites": [["Ba", "1a", 0, 0, 0], ["Co", "2c", "1/3", "2/3", 0], ["Ga", "6m", 0.2133, 0.4266, 0.5], ["Al", "3f", 0.5, 0, 0]], "relaxed_in": "r²SCAN", "starting_structure": "a calculated one from the Open Quantum Materials Database"}, "ground_state": {"method": "r²SCAN", "program": "dft", "energy_above_hull_meV_per_atom": 24, "magnetic_order": "none"}, "notes_on_the_results": {"notes": ["The free electrons' plasma energy is 3.22 eV (2.8 across c and 3.9 along c). The plasmon is given for light polarised along c, where the crystal conducts best. That polarisation's ε₁ first rises through zero at 0.77 eV, but with an ε₂ of 6.2 that is too damped to count as a plasmon. The lowest zero that is sharp, or has little loss, is the plasmon at 13.50 eV.", "Up to 8 eV, the mean ε₂ of the transitions between bands has a local peak of 44 at 1.8 eV. For light polarised along c, the ε₂ of the transitions between bands is already over 1 at 0.3 eV, the lowest energy that is looked at, so no onset is given. A clear window, in which it stays under 1 just above the plasmon, is looked for only where the plasmon lies under 5 eV.", "At 633 nm, by axis, ε is 0.75 + 45i across c and 12 + 20i along c. Depending on the polarisation, it reflects 66% across c and 49% along c, a contrast of 17 points.", "The absorption of a small sphere of it in water has no strong, clear peak between 0.5 and 5 eV, but rises to 54 μm² per μm³ by 5 eV. The sphere's plasmon needs ε₁ near −3.5 and a small ε₂.", "From 0.52 eV to 0.68 eV the crystal is hyperbolic: ε₁ is negative for one polarisation and positive for another, and in both larger in size than ε₂. The loss matters least at 0.60 eV, where ε is 19 + 10i across c and −18 + 9.0i along c. Its lower end is set by the positive ε₁, and just beyond it ε is 11 + 12i across c. Its upper end is set by the negative ε₁, and just beyond it ε is −7.0 + 7.1i along c."]}, "run_times": {"this_property": ["r²SCAN single point with independent-particle optics (12 atoms, 396 k-points, 143 bands, k·p interpolation between the k-points): 98 s on 4 vCPUs (AMD EPYC)."]}}